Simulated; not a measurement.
{"subject": "Diffusion of Ge in place of Ni, with one Ni vacancy, along the (011) twin boundary of NiSi (MnP type)", "series": ["Vacancies, alone or with a guest, diffusing along the (011) twin boundary of NiSi (MnP type), in which the moving element changes", "Diffusion of Ge in place of Ni, with one Ni vacancy, along grain boundaries of NiSi (MnP type), in which the boundary changes"], "method": "Plane-wave PAW r²SCAN, at a cutoff of 480 eV, with no spin–orbit coupling, zero-point energy, tunnelling or entropy. The periodic cell has 160 sites and one defect, 8.3 Å from its images. Its size is fixed, as are the atoms at its second boundary, 14.4 Å away. The perfect crystal's cell has 96 sites, and meshes that are about as dense. A learned potential proposed the defect's forms and the hops between them, some of several atoms at once, within about 4.5 Å of the boundary. An optimiser of ours then relaxed on r²SCAN's forces the forms that might be lowest, and the forms and saddles of the lowest routes, aiming at 0.03 eV/Å, on 6 k-points and with a Gaussian smearing of 0.25 eV. Those runs had no spin. Hops in which atoms pass from site to site in a ring round the cell, or that take an antisite about half its width from the rest of the defect, were left out. Each relaxed hop was traced from end to end, in steps that move no atom by more than about 1 Å, so a short one may have no points but its ends and its top. No frequencies were calculated. Each energy is a single point on 31 k-points, with a search for lower electronic states, extrapolated from a smearing of 0.15 eV. There the program solves a few k-points and interpolates to the rest, and the search's trials take a coarser mesh. The other methods are such single points on r²SCAN's deciding structures, on 31 k-points, scaled to their own volume of NiSi: PBEsol (360 eV, lengths × 0.9978) and RPBE (360 eV, lengths × 1.0162). Lengths, charges and moments are r²SCAN's. A route is a chain of hops that carries Ge on without end, at least partly along the named direction, and its migration barrier is its highest point over that defect's lowest form. A guest and its vacancy or extra atom travel together, within about half the cell's width, so routes on which they part are left out. Of the host's atoms only Ni was sent from site to site, so forms and routes with antisites weren't sought, though any that turned up count. They could raise or lower the barrier. Each migration barrier counts from the lowest state in its own cell, so where the boundary binds the mover it can have a higher one than the crystal and still carry more.", "known_errors": "In random cases without a gap, a second search, twice as hard and on another potential, changed the easiest direction's value by 0.03 eV on average (2% of the mean value), and by over 0.1 eV in 4 of 32, and the other direction's by 0.02 eV on average (1% of the mean value), and by over 0.1 eV in 3 of 32. In tests, mostly of metals' grain boundaries, a new search in a cell of about twice the area changed the easiest direction's value by 0.15 eV on average (8% of the mean value), and by over 0.1 eV in 7 of 12, and the other direction's by 0.13 eV on average (6% of the mean value), and by over 0.1 eV in 3 of 11. One ordered boundary or interface at 0 K isn't a real one, which is more disordered and has many routes. ", "lab_check": "Too few measurements could be compared to pass or fail our migration barriers in conducting compounds. The mean error of r²SCAN was 1.56 eV for 3 loosely measured activation energies of guests in films of TiN (205% of their size, with all of ours too high). Such measurements disagree widely, and a film may have open gaps between its grains.", "clean_boundary": {"method": "r²SCAN", "crystal": "MnP type", "disorientation_deg": 62.13, "energy_J_m2": 0.279, "excess_volume_A": 0.04, "work_of_separation_J_m2": 3.16, "roomiest_hole_radius_A": 1.95, "roomiest_hole_radius_in_the_bulk_A": 1.93, "repeat_in_coincidence_cells": 1, "found_by": "A search of 854 trials on interatomic potentials, ranked by the learned PET-MAD, varied the grains' slide, the boundary's number of atoms and its repeat, at the crystal's composition. r²SCAN relaxed the lowest candidates, and this is the lowest of those that ended soundly, or the simplest that ties with it."}, "doubts": ["Some of these results are doubtful; see the notes after them."], "in_the_perfect_crystal": [{"defect": "Ge in place of Ni, with one Ni vacancy", "searched": {"PET-MAD": {"starts": 44, "forms": 37, "paths": 149}, "r²SCAN": {"forms": 6, "paths": 3, "further_tops_looked_at": 10}}, "forms": [{"form": "A", "Ge": {"neighbours_A": {"Ni": [2.34, 2.34, 2.43, 2.5], "Si": [2.55, 2.73, 2.91]}, "next_atom_beyond_those_A": 3.01, "Voronoi_volume_A3": 15.2, "from_the_nearest_Ni_site_A": 1.92, "Bader_charge_e": 0.13}, "antisites": ["Ge on Si, 2.3 Å from the empty site", "Si on Ni, 4.2 Å from the empty site"], "element_of_the_empty_site": "Ni", "emptiest_Ni_site_before_it_was_emptied": {"neighbours_A": {"Si": [2.26, 2.31, 2.31, 2.36, 2.39, 2.39], "Ni": [2.64, 2.64, 2.69, 2.69]}, "next_atom_beyond_those_A": 3.34, "Voronoi_volume_A3": 11.5}, "nearest_atom_to_that_site_now_A": 0.05, "Ge_to_that_A": 2.6, "host_atoms_well_off_their_sites": 1, "over_the_lowest_form_eV": {"r²SCAN": 0.0}}, {"form": "B", "Ge": {"neighbours_A": {"Si": [2.44, 2.46, 2.46, 2.53, 2.56, 2.59], "Ni": [2.58, 2.59, 2.65]}, "next_atom_beyond_those_A": 3.35, "Voronoi_volume_A3": 13.7, "from_the_nearest_Ni_site_A": 0.03, "Bader_charge_e": -0.23}, "emptiest_Ni_site_before_it_was_emptied": {"neighbours_A": {"Si": [2.26, 2.31, 2.31, 2.36, 2.39, 2.39], "Ni": [2.64, 2.64, 2.69, 2.69]}, "next_atom_beyond_those_A": 3.34, "Voronoi_volume_A3": 11.5}, "nearest_atom_to_that_site_now_A": 2.14, "Ge_to_that_A": 2.72, "over_the_lowest_form_eV": {"r²SCAN": 0.37}}, {"form": "C", "Ge": {"neighbours_A": {"Ni": [2.28, 2.56, 2.7], "Si": [2.34, 2.49, 2.58, 2.66, 2.67, 2.7]}, "next_atom_beyond_those_A": 3.22, "Voronoi_volume_A3": 14.3, "from_the_nearest_Ni_site_A": 0.25, "Bader_charge_e": -0.16}, "emptiest_Ni_site_before_it_was_emptied": {"neighbours_A": {"Si": [2.26, 2.31, 2.31, 2.36, 2.39, 2.39], "Ni": [2.64, 2.64, 2.69, 2.69]}, "next_atom_beyond_those_A": 3.34, "Voronoi_volume_A3": 11.5}, "nearest_atom_to_that_site_now_A": 2.08, "Ge_to_that_A": 2.56, "host_atoms_well_off_their_sites": 2, "over_the_lowest_form_eV": {"r²SCAN": 1.38}}], "main_hops": [{"hop": 1, "between_forms": ["B", "B"], "atoms_that_move_A": [["Ge", 2.75]], "Ge_at_the_top": {"neighbours_A": {"Si": [2.27, 2.27]}, "next_atom_beyond_those_A": 2.62, "Voronoi_volume_A3": 15.2, "Bader_charge_e": -0.42}, "top_over_its_two_ends_eV": {"r²SCAN": [1.02, 1.02]}, "top_over_the_lowest_form_eV": {"r²SCAN": 1.39}}, {"hop": 2, "between_forms": ["B", "C"], "atoms_that_move_A": [["Ni", 2.36]], "Ni_at_the_top": {"neighbours_A": {"Si": [2.11, 2.22, 2.26, 2.72, 2.78], "Ge": [2.3], "Ni": [2.64, 2.72]}, "next_atom_beyond_those_A": 3.25, "Voronoi_volume_A3": 13.2, "Bader_charge_e": -0.57}, "top_over_its_two_ends_eV": {"r²SCAN": [1.97, 0.96]}, "top_over_the_lowest_form_eV": {"r²SCAN": 2.34}}], "lowest_route_in_any_direction": {"hops_in_a_repeat": 10, "repeat_A": 3.35, "highest_hop": 2, "migration_barrier_eV": {"r²SCAN": 2.34, "PBEsol": 2.32, "RPBE": 2.09}}}], "at_the_boundary": [{"defect": "Ge in place of Ni, with one Ni vacancy", "searched": {"PET-MAD": {"starts": 83, "forms": 183, "paths": 500}, "r²SCAN": {"forms": 36, "paths": 22, "further_tops_looked_at": 42}}, "forms": [{"form": "A", "Ge": {"height_A": 0.89, "neighbours_A": {"Ni": [2.26, 2.36, 2.55, 2.56], "Si": [2.56, 2.63, 2.86]}, "next_atom_beyond_those_A": 2.98, "Voronoi_volume_A3": 15.0, "from_the_nearest_Ni_site_A": 2.01, "Bader_charge_e": 0.14}, "antisites": ["Ge on Si, 2.3 Å from the empty site", "Si on Ni, 3.9 Å from the empty site"], "element_of_the_empty_site": "Ni", "emptiest_Ni_site_before_it_was_emptied": {"height_A": 0.0, "neighbours_A": {"Si": [2.24, 2.24, 2.31, 2.31, 2.36, 2.36], "Ni": [2.6, 2.64, 2.64]}, "next_atom_beyond_those_A": 3.07, "Voronoi_volume_A3": 11.2}, "nearest_atom_to_that_site_now_A": 0.02, "Ge_to_that_A": 2.61, "host_atoms_well_off_their_sites": 1, "over_the_lowest_form_eV": {"r²SCAN": 0.0}}, {"form": "B", "Ge": {"height_A": 0.98, "neighbours_A": {"Ni": [2.35, 2.35, 2.36, 2.49], "Si": [2.72, 2.84, 2.93]}, "next_atom_beyond_those_A": 2.99, "Voronoi_volume_A3": 15.9, "from_the_nearest_Ni_site_A": 1.99, "Bader_charge_e": 0.25}, "antisites": ["Ge on Si, 2.3 Å from the empty site", "Si on Ni, 4.1 Å from the empty site"], "element_of_the_empty_site": "Ni", "emptiest_Ni_site_before_it_was_emptied": {"height_A": 0.0, "neighbours_A": {"Si": [2.32, 2.32, 2.34, 2.34, 2.52, 2.52], "Ni": [2.6, 2.64, 2.64, 2.91, 2.91]}, "next_atom_beyond_those_A": 3.45, "Voronoi_volume_A3": 12.0}, "nearest_atom_to_that_site_now_A": 0.29, "Ge_to_that_A": 2.69, "host_atoms_well_off_their_sites": 1, "over_the_lowest_form_eV": {"r²SCAN": 0.05}}, {"form": "C", "Ge": {"height_A": 1.9, "neighbours_A": {"Ni": [2.29, 2.39, 2.41, 2.44], "Si": [2.53, 2.65]}, "next_atom_beyond_those_A": 2.94, "Voronoi_volume_A3": 14.8, "from_the_nearest_Ni_site_A": 1.83, "Bader_charge_e": 0.09}, "antisites": ["Si on Ni, 4.1 Å from the empty site"], "atoms_between_sites": ["Ge"], "element_of_the_empty_site": "Ni", "emptiest_Ni_site_before_it_was_emptied": {"height_A": 3.07, "neighbours_A": {"Si": [2.26, 2.29, 2.33, 2.34, 2.38, 2.38], "Ni": [2.62, 2.66, 2.7, 2.73]}, "next_atom_beyond_those_A": 3.32, "Voronoi_volume_A3": 11.5}, "nearest_atom_to_that_site_now_A": 0.14, "Ge_to_that_A": 2.92, "host_atoms_well_off_their_sites": 1, "over_the_lowest_form_eV": {"r²SCAN": 0.08}}, {"form": "D", "Ge": {"height_A": 0.89, "neighbours_A": {"Ni": [2.31, 2.33, 2.56, 2.66], "Si": [2.49, 2.7, 2.77]}, "next_atom_beyond_those_A": 3.01, "Voronoi_volume_A3": 15.3, "from_the_nearest_Ni_site_A": 2.0, "Bader_charge_e": 0.12}, "antisites": ["Ge on Si, 2.3 Å from the empty site", "Si on Ni, 4.1 Å from the empty site"], "element_of_the_empty_site": "Ni", "emptiest_Ni_site_before_it_was_emptied": {"height_A": 0.0, "neighbours_A": {"Si": [2.32, 2.32, 2.34, 2.34, 2.52, 2.52], "Ni": [2.6, 2.64, 2.64, 2.91, 2.91]}, "next_atom_beyond_those_A": 3.45, "Voronoi_volume_A3": 12.0}, "nearest_atom_to_that_site_now_A": 0.21, "Ge_to_that_A": 2.58, "host_atoms_well_off_their_sites": 1, "over_the_lowest_form_eV": {"r²SCAN": 0.12}}, {"form": "E", "Ge": {"height_A": 0.15, "neighbours_A": {"Si": [2.49, 2.51, 2.52, 2.53, 2.56, 2.85], "Ni": [2.54, 2.66, 2.83]}, "next_atom_beyond_those_A": 3.21, "Voronoi_volume_A3": 14.6, "from_the_nearest_Ni_site_A": 0.18, "Bader_charge_e": -0.16}, "emptiest_Ni_site_before_it_was_emptied": {"height_A": 0.0, "neighbours_A": {"Si": [2.24, 2.24, 2.31, 2.31, 2.36, 2.36], "Ni": [2.6, 2.64, 2.64]}, "next_atom_beyond_those_A": 3.07, "Voronoi_volume_A3": 11.2}, "nearest_atom_to_that_site_now_A": 2.02, "Ge_to_that_A": 2.59, "over_the_lowest_form_eV": {"r²SCAN": 0.36}}, {"form": "F", "Ge": {"height_A": 1.25, "neighbours_A": {"Ni": [2.21, 2.42, 2.43, 2.47], "Si": [2.33, 2.71, 2.82]}, "next_atom_beyond_those_A": 3.01, "Voronoi_volume_A3": 15.2, "from_the_nearest_Ni_site_A": 1.86, "Bader_charge_e": 0.13}, "antisites": ["Ge on Si, 2.3 Å from the empty site"], "atoms_between_sites": ["Si"], "element_of_the_empty_site": "Ni", "emptiest_Ni_site_before_it_was_emptied": {"height_A": 0.0, "neighbours_A": {"Si": [2.32, 2.32, 2.34, 2.34, 2.52, 2.52], "Ni": [2.6, 2.64, 2.64, 2.91, 2.91]}, "next_atom_beyond_those_A": 3.45, "Voronoi_volume_A3": 12.0}, "nearest_atom_to_that_site_now_A": 2.07, "Ge_to_that_A": 2.98, "host_atoms_well_off_their_sites": 1, "over_the_lowest_form_eV": {"r²SCAN": 1.67}}], "main_hops": [{"hop": 1, "between_forms": ["B", "E"], "atoms_that_move_A": [["Ni", 2.59], ["Si", 2.42], ["Ge", 1.98]], "Ge_at_the_top": {"height_A": 0.18, "neighbours_A": {"Ni": [2.5, 2.63, 2.72], "Si": [2.51, 2.52, 2.64, 2.64, 2.74]}, "next_atom_beyond_those_A": 3.13, "Voronoi_volume_A3": 15.4, "Bader_charge_e": -0.12}, "top_over_its_two_ends_eV": {"r²SCAN": [1.86, 1.54]}, "top_over_the_lowest_form_eV": {"r²SCAN": 1.9}}, {"hop": 2, "between_forms": ["F", "D"], "atoms_that_move_A": [["Si", 2.51], ["Ge", 1.0]], "Ge_at_the_top": {"height_A": 1.31, "neighbours_A": {"Ni": [2.25, 2.28, 2.43, 2.53], "Si": [2.31, 2.73]}, "next_atom_beyond_those_A": 3.01, "Voronoi_volume_A3": 15.4, "Bader_charge_e": 0.17}, "top_over_its_two_ends_eV": {"r²SCAN": [0.31, 1.87]}, "top_over_the_lowest_form_eV": {"r²SCAN": 1.98}}], "lowest_route_along_[100]": {"highest_hop": 2, "migration_barrier_eV": {"r²SCAN": 1.98, "PBEsol": 2.16, "RPBE": 2.0}}, "lowest_route_along_[01-1]": {"highest_hop": 2, "migration_barrier_eV": {"r²SCAN": 1.98, "PBEsol": 2.16, "RPBE": 2.0}}}], "result": {"in the perfect crystal": {"migration_barrier_eV": {"r²SCAN": 2.34, "PBEsol": 2.32, "RPBE": 2.09}}, "along [100]": {"migration_barrier_eV": {"r²SCAN": 1.98, "PBEsol": 2.16, "RPBE": 2.0}}, "along [01-1]": {"migration_barrier_eV": {"r²SCAN": 1.98, "PBEsol": 2.16, "RPBE": 2.0}}, "segregation_energy_eV_negative_if_bound": {"r²SCAN": -0.64, "PBEsol": -0.52, "RPBE": -0.55}, "easiest_top_over_the_lowest_state_in_the_perfect_crystal_eV": {"r²SCAN": 1.35, "PBEsol": 1.64, "RPBE": 1.44}, "easiest_direction_less_the_perfect_crystal_eV": {"r²SCAN": -0.35, "PBEsol": -0.17, "RPBE": -0.09}, "agreement": "The methods agree on the sign. In r²SCAN, PBEsol and RPBE the migration barrier is lower along the boundary. They span 0.26 eV, or 74% of the largest.", "with_the_segregation_energy_counted": {"about": "That difference plus the segregation energy is the change in the activation energy of the flux that this defect carries, while it's dilute and in equilibrium with the perfect crystal. A strongly bound one soon fills its sites, and then gains less. Another defect may carry more.", "easiest_direction_less_the_perfect_crystal_eV": {"r²SCAN": -0.99, "PBEsol": -0.69, "RPBE": -0.65}, "agreement": "The methods agree on the sign. In r²SCAN, PBEsol and RPBE that flux has a lower activation energy along the boundary. They span 0.34 eV, or 34% of the largest."}, "log10_rates": {"about": "The common logarithm of (kT/h) exp(−E/kT), per second, with that migration barrier as E. The prefactor is assumed, and entropies and correlation are left out, so it may be off by a few powers of ten. It's for a defect that is already there.", "at_100_C": {"easiest direction": {"r²SCAN": -13.9, "PBEsol": -16.3, "RPBE": -14.1, "spread": 2.4}, "perfect crystal": {"r²SCAN": -18.7, "PBEsol": -18.4, "RPBE": -15.3, "spread": 3.4}}, "at_400_C": {"easiest direction": {"r²SCAN": -1.7, "PBEsol": -3.0, "RPBE": -1.8, "spread": 1.3}, "perfect crystal": {"r²SCAN": -4.4, "PBEsol": -4.2, "RPBE": -2.5, "spread": 1.9}}}}, "structures": {"of": "Ge in place of Ni, with one Ni vacancy, at the boundary, relaxed in r²SCAN", "cell_A": [[5.111, 6.4961, 0.0], [-5.111, 6.4961, 0.0], [0.0, 0.0, 28.746]], "boundary_at_z_A": 14.37, "symbols": "Si Si Si Si Si Si Si Si Si Si Si Si Si Si Si Si Ni Ni Ni Ni Ni Ni Ni Ni Si Si Si Si Si Si Si Si Si Si Si Si Si Si Si Si Si Si Si Si Si Si Si Si Si Si Si Si Si Si Si Si Si Si Si Si Si Si Si Si Si Si Si Si Si Si Si Si Si Si Si Si Si Si Si Si Si Si Si Si Si Si Si Si Ni Ni Ni Ni Ni Ni Ni Ni Ni Ni Ni Ni Ni Ni Ni Ni Ni Ni Ni Ni Ni Ni Ni Ni Ni Ni Ni Ni Ni Ni Ni Ni Ni Ni Ni Ni Ni Ni Ni Ni Ni Ni Ni Ni Ni Ni Ni Ni Ni Ni Ni Ni Ni Ni Ni Ni Ni Ni Ni Ni Ni Ni Ni Ni Ni Ni Ni Ni Ni Ni Ge", "lowest_form_A": [[4.71, 0.76, 0.95], [0.4, 4.01, 0.95], [2.26, 5.54, 1.96], [2.85, 2.29, 1.96], [4.82, 2.29, 26.79], [0.29, 5.54, 26.79], [2.96, 0.76, 27.8], [2.15, 4.01, 27.8], [4.71, 7.26, 0.95], [0.4, 10.51, 0.95], [2.26, 12.04, 1.96], [2.85, 8.79, 1.96], [4.82, 8.79, 26.79], [0.29, 12.04, 26.79], [2.96, 7.26, 27.8], [2.15, 10.51, 27.8], [1.28, 5.98, 0.0], [3.83, 2.73, 0.0], [3.83, 5.33, 0.0], [1.28, 2.09, 0.0], [1.28, 12.48, 0.0], [3.83, 9.23, 0.0], [3.83, 11.83, 0.0], [1.28, 8.58, 0.0], [0.35, 5.59, 3.83], [4.77, 2.34, 3.83], [2.92, 3.98, 4.78], [2.18, 0.74, 4.78], [4.74, 4.05, 6.69], [0.36, 0.8, 6.69], [2.91, 5.68, 7.65], [2.19, 2.43, 7.65], [4.74, 5.74, 9.56], [0.36, 2.49, 9.56], [2.19, 4.14, 10.51], [2.92, 0.9, 10.5], [0.28, 4.17, 12.4], [4.77, 0.93, 12.28], [2.17, 5.69, 13.44], [3.85, 0.5, 14.37], [0.45, 5.67, 15.43], [4.75, 2.74, 15.33], [2.9, 0.95, 16.45], [2.22, 4.18, 16.41], [4.74, 0.91, 18.25], [0.35, 4.11, 18.25], [2.2, 2.5, 19.18], [2.93, 5.75, 19.2], [0.36, 2.44, 21.1], [4.75, 5.68, 21.1], [2.19, 0.8, 22.06], [2.92, 4.05, 22.06], [0.37, 0.74, 23.97], [4.74, 3.99, 23.97], [2.9, 2.34, 24.92], [2.21, 5.59, 24.91], [0.34, 12.09, 3.83], [4.77, 8.84, 3.83], [2.92, 10.48, 4.78], [2.18, 7.23, 4.78], [4.74, 10.54, 6.68], [0.36, 7.3, 6.68], [2.92, 12.18, 7.64], [2.2, 8.93, 7.65], [4.75, 12.24, 9.53], [0.36, 8.99, 9.55], [2.2, 10.61, 10.49], [2.91, 7.37, 10.51], [0.35, 10.68, 12.33], [4.83, 7.43, 12.43], [2.09, 12.17, 13.35], [2.95, 8.95, 13.42], [0.34, 12.15, 15.3], [4.69, 8.95, 15.33], [2.84, 7.43, 16.34], [2.27, 10.68, 16.34], [4.76, 7.37, 18.24], [0.37, 10.65, 18.23], [2.19, 8.99, 19.2], [2.91, 12.25, 19.21], [0.36, 8.93, 21.1], [4.75, 12.18, 21.1], [2.19, 7.3, 22.06], [2.92, 10.55, 22.06], [0.37, 7.23, 23.97], [4.74, 10.48, 23.97], [2.9, 8.84, 24.92], [2.21, 12.09, 24.92], [1.22, 0.96, 2.68], [3.89, 4.21, 2.68], [3.8, 0.42, 3.07], [1.32, 3.66, 3.07], [3.87, 5.94, 5.58], [1.24, 2.69, 5.58], [3.79, 2.1, 5.9], [1.32, 5.35, 5.91], [1.24, 4.38, 8.42], [3.88, 1.13, 8.41], [1.32, 0.55, 8.77], [3.79, 3.8, 8.77], [1.24, 6.06, 11.32], [3.88, 2.86, 11.3], [3.78, 5.52, 11.67], [1.33, 2.25, 11.62], [1.31, 1.11, 14.37], [1.18, 3.8, 14.43], [3.89, 5.52, 17.09], [1.21, 2.24, 17.09], [1.31, 6.08, 17.5], [3.81, 2.86, 17.41], [1.24, 0.56, 19.98], [3.88, 3.8, 19.97], [1.32, 4.38, 20.33], [3.79, 1.14, 20.34], [3.87, 2.1, 22.84], [1.24, 5.35, 22.84], [3.8, 5.94, 23.17], [1.32, 2.69, 23.17], [3.87, 0.42, 25.68], [1.24, 3.66, 25.68], [1.34, 0.96, 26.07], [3.77, 4.21, 26.07], [1.22, 7.46, 2.68], [3.89, 10.71, 2.68], [3.8, 6.91, 3.07], [1.32, 10.16, 3.07], [3.87, 12.43, 5.57], [1.24, 9.18, 5.58], [3.79, 8.6, 5.91], [1.31, 11.84, 5.91], [1.24, 10.87, 8.41], [3.87, 7.63, 8.42], [1.32, 7.05, 8.77], [3.8, 10.29, 8.76], [1.24, 12.57, 11.26], [3.87, 9.29, 11.29], [3.76, 11.96, 11.58], [1.34, 8.74, 11.64], [3.82, 6.99, 14.38], [1.33, 10.28, 14.34], [1.22, 7.63, 14.45], [3.82, 10.96, 14.37], [3.9, 11.98, 17.17], [1.22, 8.74, 17.11], [1.32, 12.56, 17.42], [3.79, 9.3, 17.46], [1.24, 7.05, 19.98], [3.87, 10.29, 19.98], [1.32, 10.88, 20.32], [3.8, 7.63, 20.33], [3.87, 8.6, 22.84], [1.24, 11.85, 22.84], [3.8, 12.43, 23.18], [1.31, 9.18, 23.17], [3.87, 6.91, 25.68], [1.24, 10.16, 25.68], [1.34, 7.46, 26.07], [3.77, 10.71, 26.07], [2.99, 2.82, 13.48]], "top_of_the_easiest_route_A": [[4.71, 0.76, 0.95], [0.4, 4.01, 0.95], [2.26, 5.54, 1.96], [2.85, 2.29, 1.96], [4.82, 2.29, 26.79], [0.29, 5.54, 26.79], [2.96, 0.76, 27.8], [2.15, 4.01, 27.8], [4.71, 7.26, 0.95], [0.4, 10.51, 0.95], [2.26, 12.04, 1.96], [2.85, 8.79, 1.96], [4.82, 8.79, 26.79], [0.29, 12.04, 26.79], [2.96, 7.26, 27.8], [2.15, 10.51, 27.8], [1.28, 5.98, 0.0], [3.83, 2.73, 0.0], [3.83, 5.33, 0.0], [1.28, 2.09, 0.0], [1.28, 12.48, 0.0], [3.83, 9.23, 0.0], [3.83, 11.83, 0.0], [1.28, 8.58, 0.0], [0.35, 5.6, 3.81], [4.77, 2.35, 3.8], [2.94, 4.01, 4.76], [2.18, 0.77, 4.76], [4.76, 4.08, 6.65], [0.38, 0.84, 6.67], [2.94, 5.72, 7.6], [2.22, 2.48, 7.6], [4.76, 5.8, 9.54], [0.32, 2.57, 9.39], [2.2, 4.17, 10.42], [3.0, 0.9, 10.43], [0.32, 4.16, 12.34], [4.83, 0.89, 12.43], [2.19, 5.71, 13.37], [2.3, 2.22, 15.31], [0.32, 5.78, 15.41], [4.95, 2.58, 15.4], [2.9, 0.51, 16.64], [2.14, 4.23, 16.49], [4.72, 0.77, 18.31], [0.4, 3.94, 18.33], [2.22, 2.39, 19.3], [2.9, 5.66, 19.34], [0.34, 2.34, 21.16], [4.75, 5.6, 21.15], [2.18, 0.74, 22.12], [2.92, 4.0, 22.12], [0.37, 0.69, 23.99], [4.74, 3.94, 23.99], [2.9, 2.33, 24.95], [2.21, 5.58, 24.95], [0.35, 12.1, 3.81], [4.77, 8.85, 3.81], [2.93, 10.51, 4.75], [2.19, 7.26, 4.76], [4.74, 10.58, 6.64], [0.38, 7.32, 6.63], [2.9, 12.24, 7.6], [2.19, 8.98, 7.6], [4.78, 12.3, 9.44], [0.39, 9.03, 9.52], [2.19, 10.65, 10.48], [2.92, 7.41, 10.47], [0.36, 10.74, 12.34], [4.82, 7.47, 12.34], [2.42, 12.16, 13.32], [3.0, 9.01, 13.41], [0.08, 11.98, 15.4], [4.82, 8.79, 15.34], [2.88, 7.26, 16.33], [2.19, 10.51, 16.4], [4.69, 7.23, 18.32], [0.34, 10.42, 18.28], [2.22, 8.88, 19.25], [2.89, 12.13, 19.29], [0.35, 8.85, 21.15], [4.74, 12.08, 21.16], [2.17, 7.24, 22.12], [2.91, 10.48, 22.1], [0.37, 7.19, 23.99], [4.73, 10.43, 23.99], [2.9, 8.83, 24.95], [2.21, 12.08, 24.94], [1.22, 0.97, 2.66], [3.9, 4.22, 2.66], [3.79, 0.42, 3.06], [1.32, 3.67, 3.06], [3.88, 5.97, 5.55], [1.24, 2.72, 5.54], [3.8, 2.13, 5.87], [1.33, 5.37, 5.87], [1.25, 4.44, 8.33], [3.9, 1.19, 8.33], [1.33, 0.61, 8.76], [3.82, 3.84, 8.72], [1.25, 6.08, 11.25], [3.93, 2.89, 11.2], [3.78, 5.55, 11.62], [1.28, 2.2, 11.34], [3.74, 0.66, 14.45], [1.23, 3.91, 14.37], [3.85, 5.35, 17.3], [1.23, 2.02, 17.29], [1.3, 5.98, 17.57], [3.74, 2.7, 17.38], [1.22, 0.45, 20.04], [3.87, 3.7, 20.04], [1.31, 4.28, 20.41], [3.79, 1.03, 20.4], [3.87, 2.04, 22.88], [1.23, 5.29, 22.89], [3.79, 5.89, 23.22], [1.31, 2.64, 23.21], [3.87, 0.4, 25.69], [1.24, 3.65, 25.69], [1.34, 0.96, 26.09], [3.77, 4.21, 26.08], [1.22, 7.46, 2.66], [3.9, 10.71, 2.66], [3.8, 6.92, 3.06], [1.32, 10.17, 3.05], [3.87, 12.46, 5.53], [1.25, 9.21, 5.53], [3.8, 8.63, 5.88], [1.32, 11.88, 5.88], [1.24, 10.92, 8.39], [3.86, 7.67, 8.36], [1.34, 7.1, 8.71], [3.77, 10.36, 8.72], [1.29, 12.61, 11.28], [3.87, 9.34, 11.25], [3.83, 11.99, 11.46], [1.34, 8.77, 11.64], [3.85, 7.0, 14.29], [1.31, 10.37, 14.31], [1.27, 7.64, 14.35], [3.82, 10.79, 14.71], [3.92, 11.7, 17.28], [1.24, 8.55, 17.22], [1.22, 12.36, 17.52], [3.82, 9.15, 17.44], [1.21, 6.96, 20.05], [3.87, 10.2, 20.02], [1.3, 10.78, 20.37], [3.78, 7.55, 20.42], [3.86, 8.54, 22.89], [1.24, 11.79, 22.88], [3.79, 12.38, 23.22], [1.31, 9.14, 23.21], [3.87, 6.9, 25.69], [1.24, 10.15, 25.69], [1.34, 7.45, 26.08], [3.77, 10.7, 26.08], [2.73, 2.52, 13.07]]}, "notes_on_the_results": {"doubts": ["For Ge in place of Ni, with one Ni vacancy, at the boundary: its lowest form has an atom on another element's site, and might come apart. Such forms weren't sought systematically, so other cells may have one that was missed. In r²SCAN, at the relaxations' settings, it lies 0.23 eV under the lowest relaxed form with none, from which its barriers would be that much lower. Its routes don't pass that form, so its barriers assume equilibrium between the forms, and leaving it may take more.", "For Ge in place of Ni, with one Ni vacancy, at the boundary: its route along [100] passes a form with an atom on another element's site, and such routes weren't sought systematically.", "For Ge in place of Ni, with one Ni vacancy, at the boundary: its route along [01-1] passes a form with an atom on another element's site, and such routes weren't sought systematically.", "For Ge in place of Ni, with one Ni vacancy, in the perfect crystal: its lowest form has an atom on another element's site, and might come apart. Such forms weren't sought systematically, so other cells may have one that was missed. In r²SCAN, at the relaxations' settings, it lies 0.34 eV under the lowest relaxed form with none, from which its barriers would be that much lower. Its routes don't pass that form, so its barriers assume equilibrium between the forms, and leaving it may take more."]}, "run_times": ["search for forms and paths on the learned potential PET-MAD (159 atoms): 7,180 s on 16 vCPUs (AMD EPYC).", "r²SCAN relaxations of forms, paths and saddles in the DFT code, 22 runs (159 atoms): 19 to 295 s each on one H100.", "force constants on the learned potential PET-MAD, from which DFT's optimiser starts, 18 runs (159 atoms): 53 to 325 s each on 8 vCPUs (AMD EPYC, Intel Xeon).", "search for forms and paths on the learned potential PET-MAD, 16 runs (95 to 159 atoms): 2 to 1,835 s each on 8 vCPUs (AMD EPYC, Intel Xeon).", "r²SCAN single point, with a search for lower electronic states, in the DFT code, 8 runs (159 atoms): 43 to 62 s each on one H100.", "PBEsol stresses of the perfect crystal, for its lattice, in the DFT code (8 atoms): 54 s on 16 vCPUs (AMD EPYC).", "PBEsol single point, with a search for lower electronic states, in the DFT code, 3 runs (159 atoms): 21 to 27 s each on one H100.", "RPBE stresses of the perfect crystal, for its lattice, in the DFT code (8 atoms): 49 s on 16 vCPUs (AMD EPYC).", "RPBE single point, with a search for lower electronic states, in the DFT code, 4 runs (159 to 160 atoms): 20 to 30 s each on one H100.", "r²SCAN single point, with a search for lower electronic states, in the DFT code (160 atoms): 42 s on one H200.", "PBEsol single point, with a search for lower electronic states, in the DFT code (160 atoms): 29 s on one H200.", "r²SCAN relaxations of forms, paths and saddles in the DFT code, 11 runs (95 atoms): 171 to 497 s each on 8 vCPUs (AMD EPYC 9755).", "r²SCAN single point, with a search for lower electronic states, in the DFT code, 6 runs (95 to 96 atoms): 413 to 701 s each on 8 vCPUs (AMD EPYC, AMD EPYC 9755).", "PBEsol single point, with a search for lower electronic states, in the DFT code, 3 runs (95 to 96 atoms): 172 to 256 s each on 8 vCPUs (AMD EPYC, AMD EPYC 9755).", "RPBE single point, with a search for lower electronic states, in the DFT code, 3 runs (95 to 96 atoms): 156 to 258 s each on 8 vCPUs (AMD EPYC, AMD EPYC 9755)."]}